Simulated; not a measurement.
{"formula": "C4H4Li2O6", "space_group": "C2", "property": "electric field gradients and quadrupole couplings", "method": {"name": "r²SCAN+rVV10", "program": "dft", "known_error": "In our tests on 74 crystals, 83 quadrupole couplings of various elements lay typically 10% from the measured ones, and within 25% four times in five, though small ones can be far off."}, "notes": ["The gradients are for atoms at rest. Vzz is the tensor's principal value of largest size. A coupling is the size of eQVzz/h, for the isotope's tabulated quadrupole moment Q (Stone, IAEA, INDC(NDS)-0833, 2021). A site's number counts its element's sites in the structure's order.", "Our tests had no ²H. Where water or a CH₃, NH₃ or NH₄ group turns, a measured coupling is an average, and can be far smaller.", "The remaining notes are on the crystal's structure and ground state.", "Another structure of this formula may hold other molecules, as an isomer does, and then isn't a form of the same compound.", "The gap in r²SCAN+rVV10 is typically 20 to 30% too narrow, by our tests."], "caution": "Some of these results are doubtful; see the notes after them.", "values": {"sites": {"Li1": {"Vzz_1e21_V_per_m2": 0.044, "asymmetry": 0.52, "Vzz_axis": "at 49° to its shortest bond (to O)", "isotope": "7Li", "quadrupole_coupling_size_MHz": 0.043, "highest_NQR_line_MHz": 0.022}, "Li2": {"Vzz_1e21_V_per_m2": 0.108, "asymmetry": 0.33, "Vzz_axis": "at 53° to its shortest bond (to O)", "isotope": "7Li", "quadrupole_coupling_size_MHz": 0.104, "highest_NQR_line_MHz": 0.053}, "H1": {"Vzz_1e21_V_per_m2": 3.08, "asymmetry": 0.15, "isotope": "2H", "quadrupole_coupling_size_MHz": 0.213, "highest_NQR_line_MHz": 0.168}, "H2": {"Vzz_1e21_V_per_m2": 2.59, "asymmetry": 0.06, "isotope": "2H", "quadrupole_coupling_size_MHz": 0.179, "highest_NQR_line_MHz": 0.137}, "H3": {"Vzz_1e21_V_per_m2": 2.6, "asymmetry": 0.05, "isotope": "2H", "quadrupole_coupling_size_MHz": 0.18, "highest_NQR_line_MHz": 0.137}, "H4": {"Vzz_1e21_V_per_m2": 3.14, "asymmetry": 0.17, "isotope": "2H", "quadrupole_coupling_size_MHz": 0.217, "highest_NQR_line_MHz": 0.172}, "C1": {"Vzz_1e21_V_per_m2": 3.25, "asymmetry": 0.4}, "C2": {"Vzz_1e21_V_per_m2": 3.33, "asymmetry": 0.38}, "C3": {"Vzz_1e21_V_per_m2": 4.05, "asymmetry": 0.4}, "C4": {"Vzz_1e21_V_per_m2": 4.09, "asymmetry": 0.4}, "O1": {"Vzz_1e21_V_per_m2": 16.1, "asymmetry": 0.95, "isotope": "17O", "quadrupole_coupling_size_MHz": 9.94, "highest_NQR_line_MHz": 2.65}, "O2": {"Vzz_1e21_V_per_m2": 16.2, "asymmetry": 0.99, "isotope": "17O", "quadrupole_coupling_size_MHz": 10.0, "highest_NQR_line_MHz": 2.65}, "O3": {"Vzz_1e21_V_per_m2": -12.1, "asymmetry": 0.65, "isotope": "17O", "quadrupole_coupling_size_MHz": 7.5, "highest_NQR_line_MHz": 2.1}, "O4": {"Vzz_1e21_V_per_m2": -12.3, "asymmetry": 0.63, "isotope": "17O", "quadrupole_coupling_size_MHz": 7.59, "highest_NQR_line_MHz": 2.14}, "O5": {"Vzz_1e21_V_per_m2": -12.5, "asymmetry": 0.62, "isotope": "17O", "quadrupole_coupling_size_MHz": 7.77, "highest_NQR_line_MHz": 2.19}, "O6": {"Vzz_1e21_V_per_m2": -12.6, "asymmetry": 0.63, "isotope": "17O", "quadrupole_coupling_size_MHz": 7.78, "highest_NQR_line_MHz": 2.19}}}, "structure": {"cell": {"a": 14.955, "b": 4.965, "c": 10.371, "beta": 131.88}, "sites": [["Li", "4c", 0.1752, 0, 0.4213], ["Li", "4c", 0.1811, 0.1329, 0.947], ["H", "4c", 0.0091, 0.1126, 0.6198], ["H", "4c", 0.0858, 0.5562, 0.9906], ["H", "4c", 0.0901, 0.5823, 0.4973], ["H", "4c", 0.1076, 0.0209, 0.1117], ["C", "4c", 0.0163, 0.724, 0.442], ["C", "4c", 0.0689, 0.4095, 0.0508], ["C", "4c", 0.0906, 0.6198, 0.7386], ["C", "4c", 0.1364, 0.5105, 0.2337], ["O", "4c", 0.0568, 0.9796, 0.4427], ["O", "4c", 0.1052, 0.1563, 0.0398], ["O", "4c", 0.1066, 0.3689, 0.7535], ["O", "4c", 0.1344, 0.7611, 0.2483], ["O", "4c", 0.1583, 0.7827, 0.8615], ["O", "4c", 0.1861, 0.346, 0.3568]], "relaxed_in": "r²SCAN+rVV10", "starting_structure": "a measured one from the Crystallography Open Database"}, "ground_state": {"method": "r²SCAN+rVV10", "program": "dft", "energy_above_hull_meV_per_atom": 131, "magnetic_order": "none"}, "notes_on_the_results": {"notes": ["Where the asymmetry is near 1, Vzz's sign and axis say little.", "The remaining notes are on the crystal's structure and ground state.", "Another structure of this formula, a measured one (COD 4508049) in space group P2_1/c, lies 6 meV per atom below the crystal."]}, "run_times": {"this_property": ["r²SCAN+rVV10 single point with electric field gradients (32 atoms, 144 k-points): 15 s on 16 vCPUs (AMD EPYC)."]}}